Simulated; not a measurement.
{"formula": "AgGa5Sn", "space_group": "P4/mmm", "property": "orbital make-up of the electronic states", "method": {"name": "r²SCAN, with Löwdin's projections of the states", "program": "our DFT code", "known_error": "In our tests on 61 crystals, our DFT code and VASP agreed within 0.05 eV on a centre and 1 point on a share nine times in ten, but another choice of orbitals often changes a share by 10 to 60% of itself, and typically moves a centre by 0.1 eV, or by 0.3 for an early metal's d and 0.7 for a metal's p."}, "notes": ["Our DFT code projects the states on free atoms' orbitals, made orthogonal by Löwdin's method, and our own script averages over energy, so counts and shares are approximate.", "A shell's centre is the mean energy of the middle 80% of its filled states, over all its element's atoms, and its marks are the means around their 10% and 90% points. Its count includes its share of the bonds, so a formally empty shell has one too.", "Energies are from the Fermi level, and states are counted down to −12 eV, or −17 for Ga 4s, Ga 4p, Sn 5s and Sn 5p. A shell may have gaps between its marks, so its centre is a mean and needn't be a level. Weight in a distant band can pull a mark far out, and the centre too.", "Densities of states are of both spins, and are converged to about 5%, except beside narrow peaks and in dips. Those at the Fermi level are averaged over about 0.1 eV, so beside a steep edge they take in its tail.", "The rest of the states lies in shells that aren't named, such as most elements' outer s, or in no orbital, as between the atoms. Most metals' empty p shells aren't projected on, so their neighbours' counts and shares take in part of that weight.", "These states are calculated without spin–orbit coupling, which would split Sn 5p.", "The remaining notes are on the crystal's structure and ground state.", "r²SCAN puts grey tin, the reference for Sn, about 0.1 eV per atom too far below white tin, the metal (against the real difference in Mehl et al., arXiv:2010.07168). So a metal's formation energy can be about 0.1 eV too high for each Sn atom, as our fit to measured intermetallics also finds, with a wide scatter. That changes its energy above the hull only where elemental Sn is a competing phase."], "structure": {"cell": {"a": 4.114, "c": 8.257}, "sites": [["Ag", "1a", 0, 0, 0], ["Ga", "1c", 0.5, 0.5, 0], ["Ga", "4i", 0, 0.5, 0.2442], ["Sn", "1d", 0.5, 0.5, 0.5]], "relaxed_in": "r²SCAN", "starting_structure": "a calculated one from the Alexandria database"}, "values": {"filled_shells": {"Ag 4d": {"electrons_per_atom": 9.7, "centre_eV": -5.49, "lower_mark_eV": -6.5, "upper_mark_eV": -3.9}, "Ga 4s": {"electrons_per_atom": 1.2, "centre_eV": -5.63, "lower_mark_eV": -10.0, "upper_mark_eV": -1.1}, "Ga 4p": {"electrons_per_atom": 1.9, "centre_eV": -4.16, "lower_mark_eV": -9.1, "upper_mark_eV": -0.7}, "Sn 5s": {"electrons_per_atom": 1.4, "centre_eV": -6.64, "lower_mark_eV": -10.2, "upper_mark_eV": -1.5}, "Sn 5p": {"electrons_per_atom": 2.3, "centre_eV": -3.45, "lower_mark_eV": -8.1, "upper_mark_eV": -0.6}}, "states_at_the_fermi_level_per_eV_per_atom": 0.42, "mean_states_per_eV_per_atom_in_ranges_from_the_fermi_level": {"−1.5 to 0 eV": 0.37, "−0.3 to 0 eV": 0.39, "0 to 0.3 eV": 0.39, "0 to 1.5 eV": 0.37}, "shares_at_the_fermi_level_percent": {"Ga 4p": 52, "Ga 4s": 24, "Sn 5p": 14, "Sn 5s": 3, "Ag 4d": 3, "the rest": 4}, "states_at_the_fermi_level_per_eV_per_atom_of_its_element": {"Ag 4d": 0.09, "Ga 4s": 0.14, "Ga 4p": 0.3, "Sn 5s": 0.1, "Sn 5p": 0.4}}, "ground_state": {"method": "r²SCAN", "program": "our DFT code", "energy_above_hull_meV_per_atom": 147, "magnetic_order": "none"}, "notes_on_the_results": {"notes": ["Within 1.5 eV of the Fermi level the density of states, per eV and atom and averaged over about 0.1 eV, is highest (0.44) at +1.45 eV. Within 1.5 eV of the Fermi level it is lowest (0.29) at +0.70 eV."]}, "run_times": {"this_property": ["Our DFT code, r²SCAN single point with density of states (7 atoms, 405 k-points, 2,048-point k-mesh for the density of states): 24 s on 4 vCPUs (AMD EPYC)."]}}